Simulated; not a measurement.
{"formula": "Sc12Fe6Bi", "space_group": "Im-3", "property": "Bader charges", "method": {"name": "r²SCAN, with Bader's analysis of the density", "program": "our DFT code", "known_error": "In our tests on over 100 crystals, our DFT code's and VASP's mean charges of an element differed by 0.01 e in the median, and by about 0.3 e at most, in perchlorates, where our DFT code's match a calculation with all the electrons."}, "notes": ["A Bader charge is not an oxidation state: in a salt it's usually smaller, and in an alloy it also counts how the atoms share the space.", "Our own script averages the atoms' charges, and gives any maximum of the density on a bond between two like atoms of a non-metal or metalloid to those atoms.", "Electrons between the atoms, as in an electride, count as an atom's unless the density has a maximum there.", "The values leave out spin–orbit coupling.", "The remaining notes are on the crystal's structure and ground state.", "r²SCAN puts the magnetic metals Cr, Fe and Co too low in energy beside many of their compounds, so one that has been made can seem unstable, most of all where that element is among its competing phases.", "r²SCAN can give a metal moments that are too large, or that the real one lacks, and can choose the wrong order."], "values": {"mean_charges_e": {"Sc": 1.19, "Fe": -1.95, "Bi": -2.13}, "mean_basin_volumes_Å3": {"Sc": 14.7, "Fe": 26.2, "Bi": 42.9}, "electrons_outside_the_atoms_per_formula_unit": 0.42}, "structure": {"cell": {"a": 9.131}, "sites": [["Sc", "24g", 0, 0.1986, 0.2959], ["Fe", "12e", 0.1159, 0, 0.5], ["Bi", "2a", 0, 0, 0]], "relaxed_in": "r²SCAN", "starting_structure": "a calculated one from the Alexandria database"}, "ground_state": {"method": "r²SCAN", "program": "our DFT code", "energy_above_hull_meV_per_atom": 99, "magnetic_order": "ferromagnetic"}, "notes_on_the_results": {"notes": ["The density has maxima away from the nuclei, whose 0.42 electrons per formula unit belong to no atom."]}, "run_times": {"this_property": ["Our DFT code, r²SCAN single point with Bader charges (19 atoms, 256 k-points, spin-polarised): 65 s on 16 vCPUs (Intel Xeon)."]}}